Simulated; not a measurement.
{"series": "elimination from an adsorbed fragment, as the site changes (reaction: Si₂H₅* + H* → SiH₂* + SiH₄(g); crystal: Ge; face: (001)-2×1; cover of the other sites: H)", "what_changes": "the site", "about": "These values are gathered from the members' own records, and the series may have further members that aren't given here. A pair of members is compared in the methods that have both. The methods disagree on it if two put it in opposite orders, each by more than any stated margin, and it's otherwise too close to tell if one is within that margin. Signs are counted likewise. A percentage is null where the mean size is within the margin. Agreement between methods doesn't show that they're right.", "quantities": [{"quantity": "the barrier from the lowest earlier minimum on the surface to the saddle, in eV", "methods_and_checks": ["Plane-wave PAW DFT on slabs in the DFT code, with no zero-point terms. A learned potential proposed the structures, r²SCAN+rVV10 converged them, and any other method is a single point on those. This sort of step hasn't been checked against measurements. Where 17 of our saddles' energies from the gas were set against experiments, mostly for small molecules on silicon and metals, r²SCAN+rVV10 was off by 0.38 eV on average (70% of their mean size), and too low in 16. On the same structures the error was 0.30 eV (55%) in rev-vdW-DF2, 0.28 eV (51%) in RPBE. RPBE has no dispersion term, so can put a state that dispersion binds, as it does a large adsorbed molecule, far too high. The methods' agreement is therefore also counted without it. A value “on a cluster” is a hybrid's on the slab, corrected to the named method on a cluster that is cut from it, and so isn't independent of that hybrid's."], "members": [{"member": "at neighbouring atoms of two dimers in one row (Ge–Si₂H₅ and Ge–H)", "note": "Its own record lists a doubt.", "r²SCAN+rVV10": 2.51, "CCSD(T) on a cluster": 2.63, "HSE06-D3(BJ)": 2.48, "rev-vdW-DF2": 2.19, "RPBE": 2.35, "ωB97M-V on a cluster": 2.5}, {"member": "at the two atoms of one dimer (Ge–Si₂H₅ and Ge–H)", "note": "Its own record lists a doubt.", "r²SCAN+rVV10": 2.25, "HSE06-D3(BJ)": 2.29, "rev-vdW-DF2": 2.06, "RPBE": 2.17}], "agreement": {"margin": 0.03, "all methods but CCSD(T) on a cluster and RPBE and ωB97M-V on a cluster": {"on_each_member's_sign": {"agree": 2, "disagree": 0}, "on_each_pair's_order": {"agree": 1, "disagree": 0}}, "all methods": {"on_each_member's_sign": {"agree": 2, "disagree": 0}, "on_each_pair's_order": {"agree": 1, "disagree": 0}}, "HSE06-D3(BJ) against r²SCAN+rVV10": {"on_each_member's_sign": {"agree": 2, "disagree": 0}, "on_each_pair's_order": {"agree": 1, "disagree": 0}, "mean_difference": 0.005, "mean_absolute_difference_as_percent_of_the_mean_size": 1.5, "mean_absolute_difference_in_changes_between_members_as_percent_of_their_mean_size": 26.9}, "rev-vdW-DF2 against r²SCAN+rVV10": {"on_each_member's_sign": {"agree": 2, "disagree": 0}, "on_each_pair's_order": {"agree": 1, "disagree": 0}, "mean_difference": -0.255, "mean_absolute_difference_as_percent_of_the_mean_size": 10.7, "mean_absolute_difference_in_changes_between_members_as_percent_of_their_mean_size": 50.0}, "RPBE against r²SCAN+rVV10": {"on_each_member's_sign": {"agree": 2, "disagree": 0}, "on_each_pair's_order": {"agree": 1, "disagree": 0}, "mean_difference": -0.12, "mean_absolute_difference_as_percent_of_the_mean_size": 5.0, "mean_absolute_difference_in_changes_between_members_as_percent_of_their_mean_size": 30.8}}}, {"quantity": "the largest rise on the whole way from the reactants to the products, any desorption included, in eV", "methods_and_checks": ["Plane-wave PAW DFT on slabs in the DFT code, with no zero-point terms. A learned potential proposed the structures, r²SCAN+rVV10 converged them, and any other method is a single point on those. This sort of step hasn't been checked against measurements. Where 17 of our saddles' energies from the gas were set against experiments, mostly for small molecules on silicon and metals, r²SCAN+rVV10 was off by 0.38 eV on average (70% of their mean size), and too low in 16. On the same structures the error was 0.30 eV (55%) in rev-vdW-DF2, 0.28 eV (51%) in RPBE. RPBE has no dispersion term, so can put a state that dispersion binds, as it does a large adsorbed molecule, far too high. The methods' agreement is therefore also counted without it. A value “on a cluster” is a hybrid's on the slab, corrected to the named method on a cluster that is cut from it, and so isn't independent of that hybrid's."], "members": [{"member": "at neighbouring atoms of two dimers in one row (Ge–Si₂H₅ and Ge–H)", "note": "Its own record lists a doubt.", "r²SCAN+rVV10": 2.51, "CCSD(T) on a cluster": 2.63, "HSE06-D3(BJ)": 2.48, "rev-vdW-DF2": 2.19, "RPBE": 2.35, "ωB97M-V on a cluster": 2.5}, {"member": "at the two atoms of one dimer (Ge–Si₂H₅ and Ge–H)", "note": "Its own record lists a doubt.", "r²SCAN+rVV10": 2.25, "HSE06-D3(BJ)": 2.29, "rev-vdW-DF2": 2.06, "RPBE": 2.17}], "agreement": {"margin": 0.03, "all methods but CCSD(T) on a cluster and RPBE and ωB97M-V on a cluster": {"on_each_member's_sign": {"agree": 2, "disagree": 0}, "on_each_pair's_order": {"agree": 1, "disagree": 0}}, "all methods": {"on_each_member's_sign": {"agree": 2, "disagree": 0}, "on_each_pair's_order": {"agree": 1, "disagree": 0}}, "HSE06-D3(BJ) against r²SCAN+rVV10": {"on_each_member's_sign": {"agree": 2, "disagree": 0}, "on_each_pair's_order": {"agree": 1, "disagree": 0}, "mean_difference": 0.005, "mean_absolute_difference_as_percent_of_the_mean_size": 1.5, "mean_absolute_difference_in_changes_between_members_as_percent_of_their_mean_size": 26.9}, "rev-vdW-DF2 against r²SCAN+rVV10": {"on_each_member's_sign": {"agree": 2, "disagree": 0}, "on_each_pair's_order": {"agree": 1, "disagree": 0}, "mean_difference": -0.255, "mean_absolute_difference_as_percent_of_the_mean_size": 10.7, "mean_absolute_difference_in_changes_between_members_as_percent_of_their_mean_size": 50.0}, "RPBE against r²SCAN+rVV10": {"on_each_member's_sign": {"agree": 2, "disagree": 0}, "on_each_pair's_order": {"agree": 1, "disagree": 0}, "mean_difference": -0.12, "mean_absolute_difference_as_percent_of_the_mean_size": 5.0, "mean_absolute_difference_in_changes_between_members_as_percent_of_their_mean_size": 30.8}}}, {"quantity": "the reaction energy, in eV", "methods_and_checks": ["Plane-wave PAW DFT on slabs in the DFT code, with no zero-point terms. A learned potential proposed the structures, r²SCAN+rVV10 converged them, and any other method is a single point on those. This sort of step hasn't been checked against measurements. Where 17 of our saddles' energies from the gas were set against experiments, mostly for small molecules on silicon and metals, r²SCAN+rVV10 was off by 0.38 eV on average (70% of their mean size), and too low in 16. On the same structures the error was 0.30 eV (55%) in rev-vdW-DF2, 0.28 eV (51%) in RPBE. RPBE has no dispersion term, so can put a state that dispersion binds, as it does a large adsorbed molecule, far too high. The methods' agreement is therefore also counted without it. A value “on a cluster” is a hybrid's on the slab, corrected to the named method on a cluster that is cut from it, and so isn't independent of that hybrid's."], "members": [{"member": "at neighbouring atoms of two dimers in one row (Ge–Si₂H₅ and Ge–H)", "note": "Its own record lists a doubt.", "r²SCAN+rVV10": 1.08, "CCSD(T) on a cluster": 1.11, "HSE06-D3(BJ)": 1.19, "rev-vdW-DF2": 0.88, "RPBE": 0.69, "ωB97M-V on a cluster": 1.14}, {"member": "at the two atoms of one dimer (Ge–Si₂H₅ and Ge–H)", "note": "Its own record lists a doubt.", "r²SCAN+rVV10": 1.19, "CCSD(T) on a cluster": 1.22, "HSE06-D3(BJ)": 1.33, "rev-vdW-DF2": 1.1, "RPBE": 0.92, "ωB97M-V on a cluster": 1.29}], "agreement": {"margin": 0.03, "all methods but CCSD(T) on a cluster and RPBE and ωB97M-V on a cluster": {"on_each_member's_sign": {"agree": 2, "disagree": 0}, "on_each_pair's_order": {"agree": 1, "disagree": 0}}, "all methods": {"on_each_member's_sign": {"agree": 2, "disagree": 0}, "on_each_pair's_order": {"agree": 1, "disagree": 0}}, "HSE06-D3(BJ) against r²SCAN+rVV10": {"on_each_member's_sign": {"agree": 2, "disagree": 0}, "on_each_pair's_order": {"agree": 1, "disagree": 0}, "mean_difference": 0.125, "mean_absolute_difference_as_percent_of_the_mean_size": 11.0, "mean_absolute_difference_in_changes_between_members_as_percent_of_their_mean_size": 27.3}, "rev-vdW-DF2 against r²SCAN+rVV10": {"on_each_member's_sign": {"agree": 2, "disagree": 0}, "on_each_pair's_order": {"agree": 1, "disagree": 0}, "mean_difference": -0.145, "mean_absolute_difference_as_percent_of_the_mean_size": 12.8, "mean_absolute_difference_in_changes_between_members_as_percent_of_their_mean_size": 100.0}, "CCSD(T) on a cluster against r²SCAN+rVV10": {"on_each_member's_sign": {"agree": 2, "disagree": 0}, "on_each_pair's_order": {"agree": 1, "disagree": 0}, "mean_difference": 0.03, "mean_absolute_difference_as_percent_of_the_mean_size": 2.6, "mean_absolute_difference_in_changes_between_members_as_percent_of_their_mean_size": 0.0}, "RPBE against r²SCAN+rVV10": {"on_each_member's_sign": {"agree": 2, "disagree": 0}, "on_each_pair's_order": {"agree": 1, "disagree": 0}, "mean_difference": -0.33, "mean_absolute_difference_as_percent_of_the_mean_size": 29.1, "mean_absolute_difference_in_changes_between_members_as_percent_of_their_mean_size": 109.1}, "ωB97M-V on a cluster against r²SCAN+rVV10": {"on_each_member's_sign": {"agree": 2, "disagree": 0}, "on_each_pair's_order": {"agree": 1, "disagree": 0}, "mean_difference": 0.08, "mean_absolute_difference_as_percent_of_the_mean_size": 7.0, "mean_absolute_difference_in_changes_between_members_as_percent_of_their_mean_size": 36.4}}}]}